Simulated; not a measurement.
{"formula": "ZnVSiO5", "space_group": "P-1", "property": "Bader charges", "method": {"name": "r²SCAN+U (U = 1 eV on V), with Bader's analysis of the density", "program": "our DFT code", "known_error": "In our tests on over 100 crystals, our DFT code's and VASP's mean charges of an element differed by 0.01 e in the median, and by about 0.3 e at most, in perchlorates, where our DFT code's match a calculation with all the electrons."}, "notes": ["Sites are numbered by element in the order of the structure's list, and are given only where an element's atoms differ by 0.05 e or more.", "A Bader charge is not an oxidation state: in a salt it's usually smaller, and in an alloy it also counts how the atoms share the space.", "Our own script averages the atoms' charges, and gives any maximum of the density on a bond between two like atoms of a non-metal or metalloid to those atoms.", "The remaining notes are on the crystal's structure and ground state.", "r²SCAN+U can choose the wrong magnetic order, or give one to a crystal that really has none.", "A U can give moments to a compound with one d electron that really has none, as it does the metal SrVO₃, and VO₂, whose ions really pair."], "caution": "The crystal's structure or ground state is in some doubt; see the notes after the results.", "values": {"mean_charges_e": {"Zn": 1.39, "V": 2.28, "Si": 3.32, "O": -1.4}, "charges_of_unlike_sites_e": {"O1": -1.49, "O2": -1.14, "O3": -1.51, "O4": -1.46, "O5": -1.39}, "mean_basin_volumes_Å3": {"Zn": 10.4, "V": 6.8, "Si": 2.8, "O": 13.4}}, "structure": {"cell": {"a": 5.139, "b": 5.46, "c": 7.087, "alpha": 106.6, "beta": 107.04, "gamma": 101.23}, "sites": [["Zn", "2i", 0.274, 0.6627, 0.2733], ["V", "1a", 0, 0, 0], ["V", "1b", 0, 0, 0.5], ["Si", "2i", 0.3154, 0.6461, 0.7571], ["O", "2i", 0.0818, 0.6514, 0.8727], ["O", "2i", 0.1026, 0.955, 0.2715], ["O", "2i", 0.2389, 0.7682, 0.5719], ["O", "2i", 0.3379, 0.3415, 0.6667], ["O", "2i", 0.3653, 0.1888, 0.0675]], "relaxed_in": "r²SCAN+U (U = 1 eV on V)", "starting_structure": "a calculated one from the Alexandria database"}, "ground_state": {"method": "r²SCAN+U", "program": "our DFT code", "energy_above_hull_meV_per_atom": 46, "magnetic_order": "ferromagnetic", "kind_of_order_is_decided_in_this_method": false}, "notes_on_the_results": {"notes": ["The remaining notes are on the crystal's structure and ground state.", "The magnetic order is undecided, since the lowest states are too close to rank with confidence.", "The gap depends on the order: in r²SCAN+U and on the same k-points, another state, with opposed spins and no net moment, has a gap that is 0.11 eV wider."]}, "run_times": {"this_property": ["Our DFT code, r²SCAN+U single point with Bader charges (16 atoms, 336 k-points, spin-polarised): 72 s on 16 vCPUs (AMD EPYC)."]}}